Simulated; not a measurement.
{"formula": "La3CoWO6S3", "space_group": "P6_3/m", "property": "point defect", "of": {"defect": "La vacancy"}, "method": {"name": "r²SCAN supercell at one k-point, searched from several starting structures in PBEsol, corrected for its size, and set against HSE06's band edges", "program": "VASP 6.6.1, with our DFT code for the band edges and the permittivity, and pydefect 0.10.1 for the correction", "known_error": "This sort of defect wasn't checked systematically, but donors' levels deeper than 0.1 eV were 0.4 eV from measured ones on average, and anion vacancies' 0.6 eV, and localised holes were up to 0.8 eV too deep; formation energies were 0.5 eV off for Schottky and Frenkel pairs, nearly all in halides, and a like calculation of neutral oxygen vacancies was 0.8 eV off."}, "notes": ["Charges from +1 to −3 were calculated, in a supercell of 84 atoms whose images lie 10.9 Å apart. There, at one mean-value k-point, away from Γ, VASP relaxed 42 defect structures with PBEsol, and then, with r²SCAN, the best at each charge that the defect held. A relaxation stops, often at its first step in the second functional, once it is predicted to gain under 4 meV more in the first or 8 meV in the second, and that gain is counted. One that runs out of steps may have up to 50 meV left. The size correction (after Kumagai and Oba) uses a static permittivity of 22 to 25 by axis.", "At a charge of −1 or above, the vacancy's holes can bond the anions around it in many ways. So further starting structures brought those anions together, or moved one towards the empty site. The most promising new structures, if any, were also relaxed in r²SCAN, and count where it finds them clearly lower. A still lower one isn't ruled out.", "The remaining notes are on the crystal's structure and ground state.", "The gap in r²SCAN is typically 20 to 30% too narrow, by our tests."], "structure": {"cell": {"a": 9.385, "c": 5.539}, "sites": [["La", "6h", 0.4055, 0.09, 0.25], ["Co", "2b", 0, 0, 0], ["W", "2c", "1/3", "2/3", 0.25], ["O", "12i", 0.1626, 0.5265, 0.0259], ["S", "6h", 0.0441, 0.8318, 0.25]], "relaxed_in": "r²SCAN", "starting_structure": "a calculated one from the Alexandria database"}, "values": {"host_band_gap_eV": 1.98, "stable_charges": [1, -2, -3], "further_charges_may_be_stable": true, "transition_levels": [{"charges": "+1/-2", "above_valence_band_eV": 0.36, "below_conduction_band_eV": 1.61}, {"charges": "-2/-3", "above_valence_band_eV": 0.91, "below_conduction_band_eV": 1.06, "kind": "hole localised at the defect"}], "formation_energy_with_fermi_level_at_valence_band_top_eV": {"+1": 3.53, "-1": 4.27, "-2": 4.61, "-3": 5.53}, "formation_energy_with_fermi_level_in_mid_gap_eV": 2.56, "growth_for_these_energies": {"favours_the_defect": "most", "chemical_potentials_from_elements_at_0_K_eV": {"La": -6.56}, "in_equilibrium_with": ["elemental S", "solid La₂W₂O₉ (structure by analogy)", "solid CoS₂ from the Materials Project", "solid La₂O₂(SO₄) from the Materials Project"]}, "opposite_growth": {"chemical_potentials_from_elements_at_0_K_eV": {"La": -4.95}, "in_equilibrium_with": ["elemental Co", "solid WS₂ from the Materials Project", "solid La₂O₂S from the Materials Project", "solid La₂W₂O₉ (structure by analogy)"], "adds_to_formation_energy_eV": 1.61}, "unpaired_electrons": {"+1": 0, "-2": 1, "-3": 0}, "capture_of_a_carrier": {"charge_before": -2, "captures": "electron", "zero_phonon_line_eV": 1.06, "relaxation_energy_eV": 0.38, "mean_phonon_energy_meV": 36, "huang_rhys_factor": 10.7, "classical_barrier_to_nonradiative_capture_eV": 0.3, "emission_peak_if_radiative_eV": 0.68, "emission_width_at_300_K_eV": 0.36}}, "ground_state": {"method": "r²SCAN", "program": "our DFT code", "energy_above_hull_meV_per_atom": 0, "magnetic_order": "none"}, "notes_on_the_results": {"notes": ["Aligned by the mean electrostatic potential, HSE06's valence-band top lies 0.27 eV below r²SCAN's, and its conduction-band bottom 0.44 eV above r²SCAN's, whose gap is 1.26 eV with the supercell's settings. These values leave out spin–orbit coupling, which hardly changes the ground state's gap. Unless it is said below, a deep level stays put while those edges move, so its depth changes by that edge's shift.", "The level (+1/−2) is where those two charges cross, but the charge 0 may be stable between them, since its hole might trap itself in so polar a crystal, and no distortion that would trap it was calculated. The charge of +1 may not be stable at all, since the state at a charge of 0 may lie lower. At the level (−2/−3) the hole is localised on a pair of Co that were 2.74 Å apart. Its energy is taken from the orbital that it empties, in the distorted cell with that orbital filled, since r²SCAN would spread it out, and moves with the valence-band top from r²SCAN to HSE06.", "At a charge of −3, its 6 nearest O (at first 2.45 to 2.70 Å away) move about 0.15 Å outwards, and its nearest S (at first 2.97 Å away) moves by under 0.05 Å on average. At a charge of +1, one S atom nearby moves 1.9 Å towards the site, and then has 2 S at 2.12 Å and 1 Co at 2.34 Å. At a charge of −2 the defect has the localised hole. It is shared by two Co, which close from 2.74 to 2.55 Å and hold 36% of its orbital each.", "At a charge of −1 it or the atoms near it can rearrange, but the best such structure that was found misses being stable by 0.02 eV where it comes nearest: its 6 nearest O (at first 2.45 to 2.70 Å away) move about 0.15 Å outwards, and its nearest S (at first 2.97 Å away) moves about 0.5 Å inwards, and two S have formed a bond of 2.05 Å.", "At a charge of −2 the defect can capture an electron from the conduction-band bottom, which frees 1.06 eV. The atoms then move, by 1.9 amu^½ Å in mass-weighted distance, and give 0.38 eV to phonons, so the emission peaks at 0.68 eV. Of that relaxation, 0.14 eV is the correction for the cell's size, mostly for the ions' polarisation beyond it. The motion and its forces are only those within the cell. By the forces that set off that motion, the phonons' mean energy is 36 meV, and so the Huang–Rhys factor is 11. That makes the band 0.27 eV wide at half its height in the cold, and 0.36 eV at 300 K. The two states' parabolas cross 0.30 eV up, which is the classical barrier to capture without light. Any error in HSE06's gap passes into these energies. Stiff modes rule the phonons' mean energy, so the Huang–Rhys factor is a lower bound. In our tests in GaN, this method's emission peaks were 0.15 to 0.9 eV too low.", "These further numbers aren't settled. By r²SCAN's own states, at +1, −1, −2 and −3, without the trapped one, (+1/−1) lies 0.37 eV above the valence-band top. With a calculated band mass of 4.6 free-electron masses, a hydrogen-like model would bind the hole at a charge of 0 by roughly 0.12 eV, though it doesn't hold for so tight an orbit.", "By this method a hole also traps itself in the perfect crystal, by 0.32 eV, so no more than the rest of its depth binds it to the defect.", "O₂ is taken as no richer than at 1000 K and 1 bar, and all else is at 0 K. With the Fermi level less than 0.13 eV below the conduction-band bottom its energy is below zero, so it would form until it had pushed the Fermi level back.", "The size correction reaches 1.7 eV, so the energy at a charge of −3 is less sure. Only the nearest neighbours are listed, so longer bonds may be left out. The host's Co may turn high-spin beside a defect, which wasn't sought, so lower states may have been missed. HSE06 may make the gap of a non-magnetic compound of Co far too wide, as it does pyrite's by over 1 eV, so levels may lie nearer one edge or both than is given. The edges' error also passes into the formation energies of charged states, and of those with a shallow or localised carrier."]}, "run_times": {"this_property": ["Our DFT code, HSE06 single point with band energies (28 atoms, 45 k-points, bands at 3 k-points): 6.4 min on 16 vCPUs (AMD EPYC).", "Our DFT code, r²SCAN single point with band energies (28 atoms, 54 k-points, bands at 4 k-points): 25 s on 4 vCPUs (AMD EPYC).", "Our DFT code, r²SCAN DFPT Γ-point phonons, permittivity and Born charges with their ground state (28 atoms, 96 k-points, further k-points of its own for the field's response): 2.5 min on 16 vCPUs (AMD EPYC).", "pydefect, finite-size charge corrections, 55 runs: 2 to 6 s each on 4 vCPUs, summing to 2.5 min.", "Its runs, timed or not, include those on the perfect crystal, and any on an element, but not those behind its hull of competing phases."]}}